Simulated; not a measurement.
{"formula": "CaPb2SnCl8", "space_group": "P2/m", "property": "Bader charges", "method": {"name": "r²SCAN+rVV10, with Bader's analysis of the density", "program": "our DFT code", "known_error": "In our tests on over 100 crystals, our DFT code's and VASP's mean charges of an element differed by 0.01 e in the median, and by about 0.3 e at most, in perchlorates, where our DFT code's match a calculation with all the electrons."}, "notes": ["A Bader charge is not an oxidation state: in a salt it's usually smaller, and in an alloy it also counts how the atoms share the space.", "Our own script averages the atoms' charges, and gives any maximum of the density on a bond between two like atoms of a non-metal or metalloid to those atoms.", "The values leave out spin–orbit coupling.", "The remaining notes are on the crystal's structure and ground state.", "Without spin–orbit coupling, the gap in r²SCAN+rVV10 of a halide of Tl or Pb is typically about 10% too narrow.", "With spin–orbit coupling a gap in r²SCAN+rVV10 is usually too narrow, so it needn't be nearer the real one than the gap without."], "structure": {"cell": {"a": 6.422, "b": 8.576, "c": 6.568, "beta": 90.06}, "sites": [["Ca", "1a", 0, 0, 0], ["Pb", "2l", 0.5, 0.2466, 0.5], ["Sn", "1b", 0, 0.5, 0], ["Cl", "2m", 0.2405, 0, 0.6568], ["Cl", "2n", 0.2469, 0.5, 0.6468], ["Cl", "4o", 0.2397, 0.2421, 0.1411]], "relaxed_in": "r²SCAN+rVV10", "starting_structure": "a calculated one from the Alexandria database"}, "values": {"mean_charges_e": {"Ca": 1.61, "Pb": 1.36, "Sn": 1.38, "Cl": -0.71}, "mean_basin_volumes_Å3": {"Ca": 13.4, "Pb": 24.2, "Sn": 22.6, "Cl": 34.0}}, "ground_state": {"method": "r²SCAN+rVV10", "program": "our DFT code", "energy_above_hull_meV_per_atom": 61, "magnetic_order": "none"}, "run_times": {"this_property": ["Our DFT code, r²SCAN+rVV10 single point with Bader charges (12 atoms, 96 k-points): 9 s on 16 vCPUs (Intel Xeon)."]}}